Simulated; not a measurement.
{"material": "amorphous Sn₀.₈Ta₀.₂O₂.₁ on GaN", "family": "amorphous insulators on GaN and silicon carbide", "design": {"channel": "GaN", "host": "Sn", "guest": "Ta", "share": 0.2, "nitrogen": 0}, "what": "one cell of amorphous Sn₀.₈Ta₀.₂O₂.₁", "formula": "Sn24Ta6O63", "method": "Quenched from the melt with the learned potential PET-MAD, which also gave the vibrations, and relaxed with its cell in r²SCAN (our DFT code). The gap with vibrations is from one snapshot, so its difference from the gap at rest is noisy. A gap is at Γ. It passes over one filled level for every 20 anions, and up to as many empty ones that are spread over fewer than ten atoms. The optical permittivity is from r²SCAN in VASP.", "check_against_measurements": {"summary": "Barriers for holes were compared with 18 photoemission values from three groups, mostly of simple oxides on GaN. A change of insulator within one group's values was 0.63 eV off, against 1.03 eV for predicting no change, but among the metal oxides alone it was hardly better than predicting no change. Barriers for electrons failed the same check (1.6 eV off, no better than no change), and oxynitrides, the interface's own dipole and the other properties are unchecked.", "properties": {"barrier for holes": {"bar": "missed, with an error in a change of 0.63 eV, where 0.5 was allowed and predicting no change gives 1.03", "least_change_taken_as_resolved": "0.65 eV"}}, "failed": {"barrier for electrons": "an error in a change of 1.63 eV, against a bar of 0.50 and 1.60 for predicting no change"}}, "known_limit": "Against 12 measured cases on GaN and SiC, ten of this method's conduction edges were within about 0.8 eV, as often high as low. MgO's was about 3 eV too low, and that of an oxide of Al and Ti 1.5 eV too high. So a change in the barrier for electrons between insulators was no better than predicting none.", "caveats": ["By our own rule, a cell is partly crystallised if its cations' strongest Bragg peak is over half a perfect crystal's. Glassy ones have 0.15 to 0.4 of it, and some lie between.", "The hybrid's gaps of these glasses can miss those of real films by about 2 eV either way. Silica's is 9.9 eV against a measured 8.9 (Afanas'ev and Stesmans, 2000), and MgO's barriers on GaN are 2.3 eV for holes and 0.1 for electrons, against a measured 1.2 and 2.8 (Supardan and colleagues, 2019)."], "quench_ps": 15.0, "partly_crystallised": false, "density_g_cm3": 6.258, "optical_permittivity_zz": 3.862, "gap_ev": {"r2scan": 2.26, "hse06": 3.312, "dielectric_dependent_pbe0": 4.137, "dielectric_dependent_pbe0_with_vibrations": 3.781}, "cations": {"Sn": {"anions_around": 5.583, "median_bond_angstrom": 2.065}, "Ta": {"anions_around": 5.5, "median_bond_angstrom": 1.956}}, "largest_force_left_ev_angstrom": 0.046, "structure_from_learned_potential": {"lattice_angstrom": [[10.971, 0.0, 0.0], [0.0, 10.971, 0.0], [0.0, 0.0, 10.971]], "sites_fractional": [["Sn", 0.4052, 0.3505, 0.3015], ["O", 0.4011, 0.5707, 0.0641], ["Ta", 0.8724, 0.6859, 0.4227], ["Sn", 0.0348, 0.3267, 0.9171], ["O", 0.5468, 0.4571, 0.2398], ["Sn", 0.7418, 0.966, 0.5426], ["Ta", 0.8138, 0.062, 0.8828], ["Ta", 0.0207, 0.9003, 0.0975], ["O", 0.3793, 0.9379, 0.3286], ["Sn", 0.6432, 0.774, 0.8203], ["O", 0.037, 0.3009, 0.7356], ["O", 0.7593, 0.3557, 0.8148], ["Sn", 0.5779, 0.5711, 0.3793], ["O", 0.748, 0.5688, 0.4251], ["O", 0.4041, 0.2412, 0.8772], ["O", 0.3645, 0.904, 0.5563], ["O", 0.3825, 0.986, 0.8933], ["Sn", 0.4309, 0.0617, 0.4644], ["O", 0.4093, 0.8123, 0.1058], ["O", 0.6023, 0.6843, 0.2246], ["Sn", 0.7328, 0.3297, 0.9973], ["O", 0.1546, 0.5592, 0.1508], ["Sn", 0.9547, 0.554, 0.1162], ["O", 0.9244, 0.0901, 0.7588], ["O", 0.5909, 0.986, 0.4482], ["O", 0.6576, 0.1613, 0.9225], ["O", 0.1429, 0.9755, 0.0164], ["O", 0.6257, 0.7158, 0.9842], ["Sn", 0.4848, 0.7635, 0.588], ["Ta", 0.1828, 0.2344, 0.6233], ["O", 0.6813, 0.245, 0.1514], ["Sn", 0.9926, 0.0404, 0.4198], ["O", 0.2262, 0.3476, 0.3173], ["Sn", 0.595, 0.5696, 0.0821], ["O", 0.6045, 0.9549, 0.1938], ["O", 0.9623, 0.7267, 0.0315], ["Ta", 0.4978, 0.8323, 0.2459], ["Sn", 0.8772, 0.2229, 0.6334], ["O", 0.0946, 0.6373, 0.7414], ["Sn", 0.0367, 0.7967, 0.6362], ["O", 0.2575, 0.3849, 0.6439], ["O", 0.147, 0.2131, 0.026], ["O", 0.3315, 0.7055, 0.2933], ["O", 0.2998, 0.179, 0.5117], ["O", 0.9589, 0.5008, 0.9298], ["O", 0.4542, 0.7847, 0.7698], ["O", 0.1976, 0.4228, 0.9519], ["O", 0.8123, 0.3792, 0.5736], ["O", 0.1988, 0.8455, 0.7221], ["O", 0.9395, 0.6347, 0.2737], ["Sn", 0.4126, 0.4755, 0.631], ["Sn", 0.9425, 0.6606, 0.8495], ["O", 0.2121, 0.1157, 0.7428], ["O", 0.5268, 0.7421, 0.4175], ["Ta", 0.2759, 0.6852, 0.1137], ["O", 0.8839, 0.2246, 0.9624], ["O", 0.336, 0.6463, 0.6049], ["O", 0.6546, 0.8277, 0.6394], ["O", 0.9794, 0.9788, 0.2438], ["O", 0.2289, 0.7202, 0.9541], ["O", 0.5695, 0.425, 0.9694], ["O", 0.7614, 0.6244, 0.7906], ["Sn", 0.5587, 0.1956, 0.7696], ["O", 0.7703, 0.4948, 0.0884], ["O", 0.8299, 0.1158, 0.466], ["O", 0.5743, 0.5825, 0.6115], ["O", 0.9979, 0.3742, 0.1212], ["O", 0.0385, 0.1984, 0.5254], ["O", 0.9369, 0.9377, 0.5652], ["O", 0.1491, 0.8054, 0.1895], ["O", 0.3608, 0.3374, 0.1189], ["O", 0.3869, 0.0953, 0.1267], ["Sn", 0.3298, 0.9729, 0.7262], ["Sn", 0.217, 0.8335, 0.3624], ["O", 0.0811, 0.7556, 0.4582], ["O", 0.3846, 0.5328, 0.8091], ["O", 0.466, 0.0846, 0.661], ["Sn", 0.284, 0.1026, 0.9826], ["O", 0.4494, 0.4535, 0.4502], ["Sn", 0.3835, 0.4115, 0.9482], ["Sn", 0.5552, 0.1251, 0.1688], ["O", 0.9331, 0.8256, 0.7864], ["Sn", 0.2702, 0.6807, 0.7829], ["O", 0.1643, 0.9952, 0.4224], ["O", 0.7934, 0.8334, 0.4103], ["O", 0.9109, 0.6637, 0.5863], ["O", 0.4901, 0.1917, 0.3351], ["Sn", 0.1777, 0.3691, 0.1443], ["O", 0.7129, 0.124, 0.678], ["O", 0.8893, 0.9761, 0.008], ["O", 0.5485, 0.3586, 0.6845], ["Sn", 0.7108, 0.4744, 0.6878], ["O", 0.7007, 0.9384, 0.8534]]}, "structure_after_r2scan": {"lattice_angstrom": [[10.642, -0.116, 0.191], [-0.116, 10.941, 0.048], [0.191, 0.048, 11.267]], "sites_fractional": [["Sn", 0.4065, 0.3515, 0.3034], ["O", 0.4049, 0.573, 0.0615], ["Ta", 0.8794, 0.6819, 0.4248], ["Sn", 0.0425, 0.329, 0.9249], ["O", 0.5476, 0.461, 0.2355], ["Sn", 0.7408, 0.9763, 0.5379], ["Ta", 0.8102, 0.0613, 0.9], ["Ta", 0.0194, 0.9023, 0.1027], ["O", 0.375, 0.9313, 0.3311], ["Sn", 0.6415, 0.7812, 0.8198], ["O", 0.0462, 0.3017, 0.749], ["O", 0.7855, 0.3709, 0.7963], ["Sn", 0.5821, 0.5719, 0.3703], ["O", 0.7483, 0.5581, 0.43], ["O", 0.4047, 0.2431, 0.8768], ["O", 0.3623, 0.8977, 0.5604], ["O", 0.3873, 0.9878, 0.8864], ["Sn", 0.4239, 0.054, 0.4631], ["O", 0.4145, 0.8131, 0.1101], ["O", 0.6115, 0.6885, 0.2218], ["Sn", 0.7335, 0.3409, 0.9786], ["O", 0.1565, 0.5567, 0.1542], ["Sn", 0.9572, 0.5504, 0.1218], ["O", 0.9152, 0.0914, 0.7725], ["O", 0.5853, 0.9749, 0.4488], ["O", 0.6604, 0.1768, 0.9012], ["O", 0.1438, 0.9726, 0.0114], ["O", 0.6296, 0.7293, 0.9842], ["Sn", 0.4907, 0.7632, 0.5862], ["Ta", 0.1821, 0.2274, 0.6274], ["O", 0.673, 0.2502, 0.1283], ["Sn", 0.9943, 0.0429, 0.4221], ["O", 0.2225, 0.3439, 0.3168], ["Sn", 0.5994, 0.5789, 0.0783], ["O", 0.6057, 0.962, 0.1982], ["O", 0.9605, 0.7255, 0.0393], ["Ta", 0.501, 0.8317, 0.2491], ["Sn", 0.8769, 0.2455, 0.6686], ["O", 0.079, 0.634, 0.7462], ["Sn", 0.0183, 0.7924, 0.6449], ["O", 0.2669, 0.3756, 0.6414], ["O", 0.1483, 0.2121, 0.0275], ["O", 0.3292, 0.6987, 0.2903], ["O", 0.2917, 0.171, 0.5068], ["O", 0.9643, 0.5006, 0.9396], ["O", 0.4486, 0.7846, 0.7668], ["O", 0.202, 0.4271, 0.9602], ["O", 0.8408, 0.3874, 0.5678], ["O", 0.188, 0.8397, 0.724], ["O", 0.9335, 0.6347, 0.2725], ["Sn", 0.4244, 0.4745, 0.6327], ["Sn", 0.9343, 0.6632, 0.8687], ["O", 0.212, 0.109, 0.7428], ["O", 0.5241, 0.7369, 0.4161], ["Ta", 0.2769, 0.6891, 0.1066], ["O", 0.8833, 0.2296, 0.965], ["O", 0.3366, 0.6407, 0.607], ["O", 0.6578, 0.8363, 0.6423], ["O", 0.9962, 0.9852, 0.2433], ["O", 0.2294, 0.7138, 0.9508], ["O", 0.5774, 0.4406, 0.9571], ["O", 0.7546, 0.6244, 0.8055], ["Sn", 0.5587, 0.1966, 0.755], ["O", 0.7711, 0.4984, 0.084], ["O", 0.8235, 0.096, 0.4223], ["O", 0.583, 0.5913, 0.6167], ["O", 0.9962, 0.3704, 0.1289], ["O", 0.0271, 0.1911, 0.545], ["O", 0.9319, 0.9388, 0.5712], ["O", 0.1476, 0.8019, 0.1893], ["O", 0.3679, 0.3368, 0.1198], ["O", 0.3798, 0.0868, 0.1222], ["Sn", 0.3295, 0.9645, 0.7275], ["Sn", 0.2087, 0.8203, 0.3598], ["O", 0.0667, 0.7408, 0.4667], ["O", 0.3806, 0.5287, 0.8064], ["O", 0.4636, 0.0845, 0.6541], ["Sn", 0.2882, 0.1038, 0.9768], ["O", 0.4553, 0.4511, 0.4508], ["Sn", 0.3898, 0.4132, 0.9478], ["Sn", 0.5479, 0.1283, 0.1671], ["O", 0.9162, 0.8244, 0.7954], ["Sn", 0.2644, 0.6741, 0.7794], ["O", 0.1613, 0.9783, 0.4304], ["O", 0.7975, 0.8232, 0.4124], ["O", 0.8831, 0.6509, 0.5963], ["O", 0.4851, 0.1886, 0.3313], ["Sn", 0.1802, 0.3653, 0.1475], ["O", 0.7149, 0.1368, 0.6496], ["O", 0.8789, 0.9711, 0.0225], ["O", 0.5611, 0.3622, 0.682], ["Sn", 0.7466, 0.5054, 0.6647], ["O", 0.685, 0.9515, 0.8543]]}, "run_times": ["r²SCAN and HSE06 on the channel's crystal in our DFT code (4 atoms): 11 s on 16 vCPUs (Intel Xeon).", "melt, quench and vibrations of the glass with PET-MAD, 6 runs (93 atoms): 1,549 to 2,548 s each on 4 vCPUs (AMD EPYC).", "r²SCAN relaxation of the glass in our DFT code, 6 runs (93 atoms): 180 to 453 s each on 16 vCPUs (AMD EPYC, Intel Xeon).", "levels of the glass in our DFT code, once with HSE06 and twice with dielectric-dependent PBE0, 6 runs (93 atoms): 226 to 415 s each on 16 vCPUs (AMD EPYC, Intel Xeon).", "melt and quench of the insulator on the channel with PET-MAD, 10 runs (301 atoms): 1,029 to 1,994 s each on 16 vCPUs (AMD EPYC, Intel Xeon).", "r²SCAN relaxation of the stack in our DFT code, 10 runs (391 atoms): 469 to 1,526 s each on 16 vCPUs (AMD EPYC, Intel Xeon)."]}